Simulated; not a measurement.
{"formula": "C10H7Cl2NO", "space_group": "P-1", "property": "orbital make-up of the electronic states", "method": {"name": "r²SCAN+rVV10, with Löwdin's projections of the states", "program": "our DFT code", "known_error": "In our tests on 61 crystals, our DFT code and VASP agreed within 0.05 eV on a centre and 1 point on a share nine times in ten, but another choice of orbitals often changes a share by 10 to 60% of itself, and typically moves a centre by 0.1 eV, or by 0.3 for an early metal's d and 0.7 for a metal's p."}, "notes": ["Our DFT code projects the states on free atoms' orbitals, made orthogonal by Löwdin's method, and our own script averages over energy, so counts and shares are approximate.", "A shell's centre is the mean energy of the middle 80% of its filled states, over all its element's atoms, and its marks are the means around their 10% and 90% points. Its count includes its share of the bonds, so a formally empty shell has one too.", "What a shell has below the lowest energy that is counted, as in the 2s bands of N, O and F, is left out, so its count can be short.", "Energies are from the valence-band top, and states are counted down to −12 eV. A shell may have gaps between its marks, so its centre is a mean and needn't be a level. Weight in a distant band can pull a mark far out, and the centre too.", "The shares of the highest filled and the lowest empty state are means over any states that are degenerate with them. Those within 0.3 eV can differ, since a flatter band nearby can outweigh that state.", "The rest of the states lies in shells that aren't named, such as most elements' outer s, or in no orbital, as between the atoms.", "The remaining notes are on the crystal's structure and ground state.", "In a crystal of molecules, the gap in r²SCAN+rVV10 was typically 35 to 45% narrower than by G₀W₀ in our tests."], "structure": {"cell": {"a": 7.173, "b": 8.768, "c": 8.866, "alpha": 115.48, "beta": 102.98, "gamma": 104.95}, "sites": [["C", "2i", 0.2034, 0.4278, 0.2781], ["C", "2i", 0.2116, 0.7872, 0.1729], ["C", "2i", 0.2121, 0.698, 0.2732], ["C", "2i", 0.2306, 0.9657, 0.2506], ["C", "2i", 0.229, 0.7888, 0.4504], ["C", "2i", 0.2497, 0.0642, 0.4318], ["C", "2i", 0.2475, 0.9729, 0.5319], ["C", "2i", 0.2671, 0.0803, 0.7126], ["C", "2i", 0.2895, 0.331, 0.6698], ["C", "2i", 0.2875, 0.2599, 0.7847], ["H", "2i", 0.0744, 0.4153, 0.3244], ["H", "2i", 0.188, 0.2914, 0.182], ["H", "2i", 0.1975, 0.7098, 0.0345], ["H", "2i", 0.2336, 0.037, 0.1767], ["H", "2i", 0.2308, 0.7227, 0.529], ["H", "2i", 0.3002, 0.3429, 0.9218], ["H", "2i", 0.3517, 0.4983, 0.3937], ["O", "2i", 0.1971, 0.5233, 0.1821], ["N", "2i", 0.2716, 0.2424, 0.5031], ["Cl", "2i", 0.2674, 0.9853, 0.8477], ["Cl", "2i", 0.3225, 0.5618, 0.7597]], "relaxed_in": "r²SCAN+rVV10", "starting_structure": "a measured one from the Crystallography Open Database"}, "values": {"filled_shells": {"C 2p": {"electrons_per_atom": 2.7, "centre_eV": -5.45, "lower_mark_eV": -9.7, "upper_mark_eV": -1.4}, "H 1s": {"electrons_per_atom": 0.7, "centre_eV": -5.92, "lower_mark_eV": -9.7, "upper_mark_eV": -3.2}, "O 2p": {"electrons_per_atom": 4.1, "centre_eV": -4.73, "lower_mark_eV": -8.2, "upper_mark_eV": -1.2}, "N 2p": {"electrons_per_atom": 3.5, "centre_eV": -3.99, "lower_mark_eV": -9.6, "upper_mark_eV": -1.5}, "Cl 3p": {"electrons_per_atom": 5.1, "centre_eV": -3.72, "lower_mark_eV": -7.0, "upper_mark_eV": -2.1}}, "shares_within_0.3_eV_of_the_valence_band_top_percent": {"C 2p": 68, "O 2p": 22, "Cl 3p": 5, "H 1s": 2, "N 2p": 2, "the rest": 1}, "shares_within_0.3_eV_of_the_conduction_band_bottom_percent": {"C 2p": 75, "N 2p": 16, "Cl 3p": 4, "O 2p": 1, "the rest": 4}, "shares_of_the_highest_filled_state_percent": {"C 2p": 69, "O 2p": 23, "Cl 3p": 3, "H 1s": 3, "N 2p": 2, "the rest": 1}, "shares_of_the_lowest_empty_state_percent": {"C 2p": 75, "N 2p": 17, "Cl 3p": 4, "the rest": 4}}, "ground_state": {"method": "r²SCAN+rVV10", "program": "our DFT code", "energy_above_hull_meV_per_atom": 309, "magnetic_order": "none"}, "notes_on_the_results": {"notes": ["The remaining notes are on the crystal's structure and ground state.", "Its volume ends 7% smaller than in the measured structure from which it began. The calculation leaves out thermal and zero-point expansion."]}, "run_times": {"this_property": ["Our DFT code, r²SCAN+rVV10 single point with density of states (42 atoms, 4×4×4 k-mesh, 576-point k-mesh for the density of states): 1.8 min on 16 vCPUs (AMD EPYC)."]}}